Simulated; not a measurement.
{"formula": "CuNi2Co3S8", "space_group": "R3m", "property": "relaxed structure and formation energy", "method": {"name": "r²SCAN", "program": "dft", "known_error": "On magnetic metals in our tests, it missed measured formation enthalpies by 0.08 eV per atom and volumes by 2% on average. Its competing phases and elements may have used any of our builds. Put on one zero, their energies agreed within 0.13 meV per atom in nine of ten, but about one magnetic run in fifty ended in another state."}, "notes": ["A learned potential took the relaxation's first steps, and DFT finished it. No distortion of lower symmetry was looked for, except any that an order of spins or orbitals brings, so the crystal may be unstable against one.", "The hull is built from a list of measured and predicted phases of these elements, in the same method. Most of those were relaxed by a learned potential and then loosely by DFT, which in a few left the potential's cell as it was.", "In our tests the cohesive energies of 22 transition metals missed by 0.4 eV per atom on average, and a compound carries its elements' errors in proportion.", "The states at the Fermi level are averaged over about 0.1 eV.", "A label such as Ni1 counts that element's sites, in the structure's order.", "Our list of phases has no other structure of this formula, so none was compared.", "Without a U, r²SCAN can turn an insulating sulfide or selenide with moments into a metal, as r²SCAN did GaV₄S₈ in our tests, though most such metals had no gap in HSE06 either."], "caution": "Some of these results are doubtful; see the notes after them.", "values": {"formation_energy_eV_per_atom": -0.517, "energy_above_hull_meV_per_atom": 4, "cohesive_energy_eV_per_atom": 4.16, "band_gap_eV": 0.0, "states_at_fermi_level_per_eV_per_atom": 0.49, "unenhanced_sommerfeld_coefficient_mJ_per_K2_per_mol_of_atoms": 1.17, "density_g_per_cm3": 4.93, "volume_Å3_per_atom": 14.77, "magnetic_order": "antiferromagnetic", "kind_of_order_is_decided_in_this_method": false, "net_moment_μB_per_formula_unit": 0.0, "dimensions_of_bonding": 3, "is_polar": true, "nearest_neighbours_Å": {"Ni–S": 2.18, "Cu–S": 2.22, "Co–S": 2.23}, "neighbours": {"Cu": "4 S (1 at 2.22 and 3 at 2.23 Å) [CuS₄ tetrahedron]", "Ni1": "4 S (3 at 2.18 and 1 at 2.19 Å) [NiS₄ tetrahedron]", "Ni2": "6 S (3 at 2.26 and 3 at 2.28 Å) [NiS₆ octahedron, angles 83 to 96°]", "Co": "6 S (2 at 2.23, 1 at 2.24 and 3 at 2.26 Å) [CoS₆ octahedron, angles 84 to 95°]", "S1": "1 Ni at 2.19 Å and 3 Co at 2.26 Å", "S2": "1 Cu at 2.22 Å and 3 Co at 2.24 Å", "S3": "1 Cu at 2.23 Å, 2 Co at 2.23 Å and 1 Ni at 2.26 Å", "S4": "2 Ni at 2.18 and 2.28 Å and 2 Co at 2.26 Å"}, "shortest_distances_of_other_pairs_Å": {"Co–Co": 3.31, "Ni–Co": 3.33, "Cu–Ni": 3.88, "Ni–Ni": 3.88, "Cu–Co": 3.89}, "lowest_mixture_of_other_formulas": [{"formula": "CuCo2S4", "space_group": "Fd-3m", "share_of_atoms": 0.5, "formation_energy_eV_per_atom": -0.516, "structure_is_from": "the Materials Project"}, {"formula": "Ni2CoS4", "space_group": "Imma", "share_of_atoms": 0.5, "formation_energy_eV_per_atom": -0.526, "structure_is_from": "the Materials Project"}], "energy_above_that_mixture_meV_per_atom": 4}, "structure": {"cell": {"a": 6.622, "c": 16.33}, "sites": [["Cu", "3a", 0, 0, 0], ["Ni", "3a", 0, 0, 0.2512], ["Ni", "3a", 0, 0, 0.6256], ["Co", "9b", 0.1669, 0.8331, 0.4591], ["S", "3a", 0, 0, 0.3856], ["S", "3a", 0, 0, 0.8638], ["S", "9b", 0.1515, 0.8485, 0.7143], ["S", "9b", 0.178, 0.822, 0.205]], "relaxed_in": "r²SCAN", "before_relaxation": {"source": "a calculated one from the Alexandria database", "space_group": "R3m", "cell": {"a": 6.657, "c": 16.409}, "sites": [["Cu", "3a", 0, 0, 0], ["Ni", "3a", 0, 0, 0.2511], ["Ni", "3a", 0, 0, 0.6252], ["Co", "9b", 0.1667, 0.8333, 0.4591], ["S", "3a", 0, 0, 0.3861], ["S", "3a", 0, 0, 0.863], ["S", "9b", 0.1508, 0.8492, 0.7146], ["S", "9b", 0.1785, 0.8215, 0.2044]]}}, "notes_on_the_results": {"notes": ["Through its 4 S, Cu shares corners with 3 Ni and 9 Co. Through its 4 S, Ni1 shares corners with 3 Ni (Ni–S–Ni 121°) and 9 Co. Through its 6 S, Ni2 shares edges with 6 Co, and corners with 3 Cu and 3 Ni (Ni–S–Ni 121°). Through its 6 S, Co shares edges with 2 Ni and 4 Co, and corners with 3 Cu and 3 Ni.", "The formation energy is relative to fcc Cu, ferromagnetic fcc Ni, ferromagnetic fcc Co (lower in r²SCAN than its usual form) and orthorhombic S₈.", "The magnetic order is undecided, since the lowest states are too close to rank with confidence. DFT often gives a metal weak moments that the real one lacks, so this one's may not be real."]}, "run_times": {"relaxation_and_ground_state": ["The learned potential PET-OMat, first guess at the structure, which DFT may not use (14 atoms): 14 s on 4 vCPUs (AMD EPYC).", "r²SCAN single point, 6 runs (14 atoms): from 14 s (4×4×4 k-mesh, spin-polarised) to 38 s (6×6×6 k-mesh, spin-polarised, light settings) on 4 vCPUs (AMD EPYC), summing to 2.5 min.", "r²SCAN single point, 14 runs: from 12 s (28 atoms, 49 k-points, spin-polarised, light settings) to 58 s (28 atoms, 108 k-points, spin-polarised, light settings) on 16 vCPUs, summing to 6.6 min.", "r²SCAN relaxation, 4 runs (14 atoms, 6×6×6 k-mesh, spin-polarised): from 21 s (2 steps) to 27 s (5 steps) on 16 vCPUs (AMD EPYC), summing to 95 s.", "r²SCAN single point (14 atoms, 6×6×6 k-mesh, spin-polarised, light settings): 42 s on 16 vCPUs (AMD EPYC).", "r²SCAN single point with band energies (28 atoms, 256 k-points, bands at 68 k-points, spin-polarised): 91 s on 16 vCPUs (AMD EPYC).", "Together these used 3.0 vCPU-hours."]}}